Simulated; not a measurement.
{"formula": "Cs2Rb3InCl6", "space_group": "C2/m", "property": "electric field gradients and quadrupole couplings", "method": {"name": "r²SCAN+rVV10", "program": "dft", "known_error": "In our tests on 74 crystals, 83 quadrupole couplings of various elements lay typically 10% from the measured ones, and within 25% four times in five, though small ones can be far off."}, "notes": ["The gradients are for atoms at rest. Vzz is the tensor's principal value of largest size. A coupling is the size of eQVzz/h, for the isotope's tabulated quadrupole moment Q (Stone, IAEA, INDC(NDS)-0833, 2021). A site's number counts its element's sites in the structure's order.", "Spin–orbit coupling is left out, which can move the gradients at and beside In. In our tests it moved some heavy elements' by next to nothing, and Bi's in Bi₂Se₃ by over half.", "The remaining notes are on the crystal's structure and ground state.", "The gap of a halide in r²SCAN+rVV10 is typically 25 to 35% too narrow, by our tests."], "caution": "Some of these results are doubtful; see the notes after them.", "values": {"sites": {"Cs": {"Vzz_1e21_V_per_m2": 1.69, "asymmetry": 0.94, "isotope": "133Cs", "quadrupole_coupling_size_MHz": 0.14, "highest_NQR_line_MHz": 0.027}, "Rb1": {"Vzz_1e21_V_per_m2": -2.13, "asymmetry": 0.29, "isotope": "87Rb", "quadrupole_coupling_size_MHz": 6.88, "highest_NQR_line_MHz": 3.49}, "Rb2": {"Vzz_1e21_V_per_m2": -1.11, "asymmetry": 0.63, "isotope": "87Rb", "quadrupole_coupling_size_MHz": 3.57, "highest_NQR_line_MHz": 1.9}, "In": {"Vzz_1e21_V_per_m2": -0.76, "asymmetry": 0.78, "isotope": "115In", "quadrupole_coupling_size_MHz": 14.1, "highest_NQR_line_MHz": 2.24}, "Cl1": {"Vzz_1e21_V_per_m2": -0.22, "asymmetry": 0.68, "Vzz_axis": "at 70° to its shortest bond (to Rb)", "isotope": "35Cl", "quadrupole_coupling_size_MHz": 0.43, "highest_NQR_line_MHz": 0.231}, "Cl2": {"Vzz_1e21_V_per_m2": 2.21, "asymmetry": 0.02, "Vzz_axis": "along its bonds to In and Rb", "isotope": "35Cl", "quadrupole_coupling_size_MHz": 4.36, "highest_NQR_line_MHz": 2.18}, "Cl3": {"Vzz_1e21_V_per_m2": -2.22, "asymmetry": 0.08, "Vzz_axis": "along its bonds to Cs and Rb", "isotope": "35Cl", "quadrupole_coupling_size_MHz": 4.38, "highest_NQR_line_MHz": 2.19}}}, "structure": {"cell": {"a": 20.498, "b": 4.683, "c": 9.421, "beta": 103.94}, "sites": [["Cs", "4i", 0.3353, 0, 0.1702], ["Rb", "2a", 0, 0, 0], ["Rb", "4i", 0.3325, 0, 0.6643], ["In", "2c", 0, 0, 0.5], ["Cl", "4i", 0.1629, 0, 0.0936], ["Cl", "4i", 0.1635, 0, 0.5692], ["Cl", "4i", 0.495, 0, 0.7416]], "relaxed_in": "r²SCAN+rVV10", "starting_structure": "a calculated one from the Alexandria database"}, "ground_state": {"method": "r²SCAN+rVV10", "program": "dft", "energy_above_hull_meV_per_atom": 58, "magnetic_order": "none"}, "notes_on_the_results": {"notes": ["By Löwdin's projections, Cl1's p orbital along the axis of Vzz holds 1.88 electrons, and the two across it 1.88 each on average; Cl2's p orbital along the axis of Vzz holds 1.86 electrons, and the two across it 1.89 each on average; Cl3's p orbital along the axis of Vzz holds 1.89 electrons, and the two across it 1.87 each on average. These counts move charge from anions to cations, so they compare only between sites with like neighbours, and to about 0.03 electron. In our tests an imbalance of under 0.2 electron followed the gradient poorly.", "Where the asymmetry is near 1, Vzz's sign and axis say little."]}, "run_times": {"this_property": ["r²SCAN+rVV10 single point with electric field gradients (12 atoms, 96 k-points): 17 s on 16 vCPUs (Intel Xeon).", "r²SCAN+rVV10 single point (12 atoms, 96 k-points): 22 s on 16 vCPUs (Intel Xeon).", "Together these used 10 vCPU-minutes."]}}